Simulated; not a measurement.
{"subject": "Diffusion of Mg along the coincidence interface of Ru(0001) with Ta-terminated WC-type TaN(0001)", "series": ["Solutes and the host's own atoms diffusing along the coincidence interface of Ru(0001) with Ta-terminated WC-type TaN(0001), in which the moving element changes", "Diffusion of Mg along interfaces of Ru (hcp), in which the liner or cap changes"], "method": "Plane-wave PAW r²SCAN, at a cutoff of 510 eV, with no spin–orbit coupling, zero-point energy, tunnelling or entropy. The periodic cell has 187 sites and one defect, 10.8 Å from its images. Its size is fixed, as are the atoms at its second interface, 13.0 Å away through the Ru and 10.9 Å on the other side. The perfect crystal's cell has 96 sites, and meshes that are about as dense. A learned potential proposed the defect's forms and the hops between them, some of several atoms at once, from 4.5 Å into the Ru, where heights are negative, to 1.0 Å beyond the interface. The guest wasn't tried on the sites of the TaN or inside that, where it may lie lower. An optimiser of ours then relaxed on r²SCAN's forces the forms that might be lowest, and the forms and saddles of the lowest routes, aiming at 0.03 eV/Å, on 4 k-points and with a Gaussian smearing of 0.25 eV. Those runs had no spin. It passed by those of the host's hops that the potential, corrected by the case's DFT results, put about 0.3 eV or more under their route's top. Hops in which atoms pass from site to site in a ring round the cell were left out. Each relaxed hop was traced from end to end, in steps that move no atom by more than about 1 Å, so a short one may have no points but its ends and its top. No frequencies were calculated. Each energy is a single point on 25 k-points, with a search for lower electronic states, extrapolated from a smearing of 0.15 eV. There the program solves a few k-points and interpolates to the rest, and the search's trials take a coarser mesh. The other methods are such single points on r²SCAN's deciding structures, on 25 k-points, scaled to their own volume of Ru: PBEsol (480 eV, lengths × 0.9954) and RPBE (480 eV, lengths × 1.0116). Lengths, charges and moments are r²SCAN's. A route is a chain of hops that carries Mg on without end, at least partly along the named direction, and its migration barrier is its highest point over that defect's lowest form. A guest and its vacancy or extra atom travel together, within about half the cell's width, so routes on which they part are left out. Each activation energy counts from the lowest state in its own cell, so where the interface binds the mover it can have a higher one than the crystal and still carry more. An activation energy adds the cost of forming that defect from the lowest state of Mg in the same cell, with the host's atoms taken from or given to the perfect crystal.", "known_errors": "In random cases without a gap, a second search, twice as hard and on another potential, changed the easiest direction's value by 0.03 eV on average (2% of the mean value), and by over 0.1 eV in 4 of 32, and the other direction's by 0.02 eV on average (1% of the mean value), and by over 0.1 eV in 3 of 32. In tests, mostly of metals' grain boundaries, a new search in a cell of about twice the area changed the easiest direction's value by 0.15 eV on average (8% of the mean value), and by over 0.1 eV in 7 of 12, and the other direction's by 0.13 eV on average (6% of the mean value), and by over 0.1 eV in 3 of 11. One ordered boundary or interface at 0 K isn't a real one, which is more disordered and has many routes.", "lab_check": "This sort missed its lab check, of activation energies along wires' interfaces. Differences between liners or caps were off by 0.39 eV, or 128% of their measured size. Real liners and caps are often amorphous, and ours are crystals.", "clean_interface": {"method": "r²SCAN", "surface_cells_of_wire_and_partner": [16, 13], "angle_between_their_shortest_lattice_vectors_deg": 13.9, "wire_strain_percent": 0, "partner_principal_strains_percent": [2.2, 2.2], "wire_thickness_A": 13.0, "partner_thickness_A": 10.9, "wire_atoms_in_a_full_layer": 16, "wire_atoms_added_at_the_interface": 0, "wires_outer_layers": [{"atoms": 16, "spacing_from_the_partners_first_layer_A": 2.29}], "pairs_across_the_interface": {"Ru-N": {"shortest_A": 3.73}, "Ru-Ta": {"shortest_A": 2.5, "within_3.79_A": {"pairs_per_nm2": 53.3, "mean_A": 3.03}}}, "work_of_separation_J_m2": 5.61, "work_of_parting_one_layer_within_the_wire_J_m2": 4.87, "found_by": "learned potentials' searches over translations and the number of the wire's atoms, with the lowest forms relaxed in r²SCAN. The orientation and termination were chosen, and the interface was kept sharp."}, "in_the_perfect_crystal": [{"defect": "Mg on a site", "searched": {"PET-MAD": {"starts": 5, "forms": 1}, "r²SCAN": {"forms": 1}}, "forms": [{"form": "A", "Mg": {"neighbours_A": {"Ru": [2.69, 2.69, 2.69, 2.69, 2.69, 2.69, 2.74, 2.74, 2.74, 2.74, 2.74, 2.74]}, "next_atom_beyond_those_A": 3.77, "Voronoi_volume_A3": 14.1, "from_the_nearest_Ru_site_A": 0.0, "Bader_charge_e": 1.6}, "over_the_lowest_form_eV": {"r²SCAN": 0.0}}], "lowest_form_over_the_lowest_state_of_Mg_here_eV": {"r²SCAN": 0.0, "PBEsol": 0.0, "RPBE": 0.0}}, {"defect": "Mg in place of Ru, with one Ru vacancy", "searched": {"PET-MAD": {"starts": 40, "forms": 9, "paths": 32}, "r²SCAN": {"forms": 5, "paths": 3, "further_tops_looked_at": 1}}, "forms": [{"form": "A", "Mg": {"neighbours_A": {"Ru": [2.64, 2.65, 2.68, 2.68, 2.73, 2.73, 2.73, 2.78, 2.79, 2.8, 2.81]}, "next_atom_beyond_those_A": 3.66, "Voronoi_volume_A3": 15.7, "from_the_nearest_Ru_site_A": 0.15, "Bader_charge_e": 1.59}, "emptiest_Ru_site_before_it_was_emptied": {"neighbours_A": {"Ru": [2.64, 2.64, 2.64, 2.64, 2.64, 2.64, 2.7, 2.7, 2.7, 2.7, 2.7, 2.7]}, "next_atom_beyond_those_A": 3.78, "Voronoi_volume_A3": 13.5}, "nearest_atom_to_that_site_now_A": 2.5, "Mg_to_that_A": 2.5, "over_the_lowest_form_eV": {"r²SCAN": 0.0}}, {"form": "B", "Mg": {"neighbours_A": {"Ru": [2.66, 2.66, 2.68, 2.68, 2.69, 2.72, 2.74, 2.74, 2.78, 2.79, 2.87]}, "next_atom_beyond_those_A": 3.66, "Voronoi_volume_A3": 15.6, "from_the_nearest_Ru_site_A": 0.12, "Bader_charge_e": 1.58}, "emptiest_Ru_site_before_it_was_emptied": {"neighbours_A": {"Ru": [2.64, 2.64, 2.64, 2.64, 2.64, 2.64, 2.7, 2.7, 2.7, 2.7, 2.7, 2.7]}, "next_atom_beyond_those_A": 3.78, "Voronoi_volume_A3": 13.5}, "nearest_atom_to_that_site_now_A": 2.59, "Mg_to_that_A": 2.59, "over_the_lowest_form_eV": {"r²SCAN": 0.07}}, {"form": "C", "Mg": {"neighbours_A": {"Ru": [2.69, 2.69, 2.69, 2.69, 2.69, 2.69, 2.73, 2.74, 2.74, 2.74, 2.74, 2.75]}, "next_atom_beyond_those_A": 3.76, "Voronoi_volume_A3": 14.1, "from_the_nearest_Ru_site_A": 0.0, "Bader_charge_e": 1.6}, "emptiest_Ru_site_before_it_was_emptied": {"neighbours_A": {"Ru": [2.64, 2.64, 2.64, 2.64, 2.64, 2.64, 2.7, 2.7, 2.7, 2.7, 2.7, 2.7]}, "next_atom_beyond_those_A": 3.78, "Voronoi_volume_A3": 13.5}, "nearest_atom_to_that_site_now_A": 2.61, "Mg_to_that_A": 4.68, "over_the_lowest_form_eV": {"r²SCAN": 0.22}}], "lowest_form_over_the_lowest_state_of_Mg_here_eV": {"r²SCAN": 2.55, "PBEsol": 2.73, "RPBE": 2.38}, "main_hops": [{"hop": 1, "between_forms": ["B", "B"], "atoms_that_move_A": [["Mg", 2.47]], "Mg_at_the_top": {"neighbours_A": {"Ru": [2.43, 2.48, 2.49, 2.56, 2.89, 2.89, 2.89, 2.89]}, "next_atom_beyond_those_A": 3.48, "Voronoi_volume_A3": 17.4, "Bader_charge_e": 1.58}, "top_over_its_two_ends_eV": {"r²SCAN": [0.76, 0.76]}, "top_over_the_lowest_form_eV": {"r²SCAN": 0.83}}, {"hop": 2, "between_forms": ["B", "B"], "atoms_that_move_A": [["Ru", 2.77]], "Ru_at_the_top": {"neighbours_A": {"Ru": [2.37, 2.45, 2.45, 2.82, 2.82, 2.82, 2.82], "Mg": [2.58]}, "next_atom_beyond_those_A": 3.48, "Voronoi_volume_A3": 16.9, "Bader_charge_e": -0.11}, "top_over_its_two_ends_eV": {"r²SCAN": [2.22, 2.22]}, "top_over_the_lowest_form_eV": {"r²SCAN": 2.3}}, {"hop": 3, "between_forms": ["B", "C"], "atoms_that_move_A": [["Ru", 2.62]], "Ru_at_the_top": {"neighbours_A": {"Ru": [2.4, 2.44, 2.44, 2.53, 2.81, 2.81, 2.83, 2.83]}, "next_atom_beyond_those_A": 3.47, "Voronoi_volume_A3": 16.8, "Bader_charge_e": 0.06}, "top_over_its_two_ends_eV": {"r²SCAN": [2.27, 2.12]}, "top_over_the_lowest_form_eV": {"r²SCAN": 2.34}}], "lowest_route_in_any_direction": {"hops_in_a_repeat": 5, "repeat_A": 2.7, "highest_hop": 3, "migration_barrier_eV": {"r²SCAN": 2.34, "PBEsol": 2.43, "RPBE": 2.16}}}, {"defect": "Mg as an interstitial, or on a site beside an interstitial Ru atom", "not_calculated": "The learned potential put this defect's forms, and any routes that it found, over 1 eV above another's."}], "at_the_interface": [{"defect": "Mg on a site", "searched": {"PET-MAD": {"starts": 28, "forms": 12}, "r²SCAN": {"forms": 6}}, "forms": [{"form": "A", "Mg": {"height_A": -3.19, "neighbours_A": {"Ru": [2.65, 2.68, 2.71, 2.72, 2.72, 2.73, 2.73, 2.73, 2.74, 2.74, 2.77, 2.78]}, "next_atom_beyond_those_A": 3.7, "Voronoi_volume_A3": 14.3, "from_the_nearest_Ru_site_A": 0.08, "Bader_charge_e": 1.6}, "over_the_lowest_form_eV": {"r²SCAN": 0.0}}, {"form": "B", "Mg": {"height_A": -3.18, "neighbours_A": {"Ru": [2.64, 2.69, 2.69, 2.73, 2.73, 2.74, 2.74, 2.74, 2.75, 2.77, 2.79, 2.79]}, "next_atom_beyond_those_A": 3.57, "Voronoi_volume_A3": 14.4, "from_the_nearest_Ru_site_A": 0.1, "Bader_charge_e": 1.6}, "over_the_lowest_form_eV": {"r²SCAN": 0.06}}, {"form": "C", "Mg": {"height_A": -3.3, "neighbours_A": {"Ru": [2.54, 2.65, 2.65, 2.66, 2.71, 2.72, 2.74, 2.74, 2.75, 2.77, 2.8, 2.81]}, "next_atom_beyond_those_A": 3.66, "Voronoi_volume_A3": 14.1, "from_the_nearest_Ru_site_A": 0.06, "Bader_charge_e": 1.6}, "over_the_lowest_form_eV": {"r²SCAN": 0.09}}], "lowest_form_over_the_lowest_state_of_Mg_here_eV": {"r²SCAN": 0.0, "PBEsol": 0.0, "RPBE": 0.0}}, {"defect": "Mg in place of Ru, with one Ru vacancy", "searched": {"PET-MAD": {"starts": 292, "forms": 268, "paths": 490}, "r²SCAN": {"forms": 29, "paths": 14, "further_tops_looked_at": 7}}, "forms": [{"form": "A", "Mg": {"height_A": -3.01, "neighbours_A": {"Ru": [2.65, 2.66, 2.68, 2.71, 2.74, 2.74, 2.77, 2.85, 2.86, 2.88, 2.89]}, "next_atom_beyond_those_A": 3.45, "Voronoi_volume_A3": 16.3, "from_the_nearest_Ru_site_A": 0.34, "Bader_charge_e": 1.59}, "emptiest_Ru_site_before_it_was_emptied": {"height_A": -1.25, "neighbours_A": {"Ta": [2.5], "Ru": [2.56, 2.6, 2.63, 2.64, 2.64, 2.64, 2.71, 2.73, 2.79]}, "next_atom_beyond_those_A": 3.45, "Voronoi_volume_A3": 14.2}, "nearest_atom_to_that_site_now_A": 2.22, "Mg_to_that_A": 2.22, "over_the_lowest_form_eV": {"r²SCAN": 0.0}}, {"form": "B", "Mg": {"height_A": -1.22, "neighbours_A": {"Ru": [2.56, 2.62, 2.68, 2.72, 2.73, 2.82, 2.98, 3.03], "Ta": [2.67, 3.05]}, "next_atom_beyond_those_A": 3.42, "Voronoi_volume_A3": 16.8, "from_the_nearest_Ru_site_A": 0.44, "Bader_charge_e": 1.57}, "emptiest_Ru_site_before_it_was_emptied": {"height_A": -1.25, "neighbours_A": {"Ta": [2.5], "Ru": [2.56, 2.6, 2.63, 2.64, 2.64, 2.64, 2.71, 2.73, 2.79]}, "next_atom_beyond_those_A": 3.45, "Voronoi_volume_A3": 14.2}, "nearest_atom_to_that_site_now_A": 2.21, "Mg_to_that_A": 2.21, "over_the_lowest_form_eV": {"r²SCAN": 0.03}}, {"form": "C", "Mg": {"height_A": -3.24, "neighbours_A": {"Ru": [2.58, 2.65, 2.66, 2.66, 2.7, 2.71, 2.73, 2.73, 2.75, 2.76, 2.81]}, "next_atom_beyond_those_A": 3.48, "Voronoi_volume_A3": 15.0, "from_the_nearest_Ru_site_A": 0.09, "Bader_charge_e": 1.59}, "emptiest_Ru_site_before_it_was_emptied": {"height_A": -1.25, "neighbours_A": {"Ta": [2.5], "Ru": [2.56, 2.6, 2.63, 2.64, 2.64, 2.64, 2.71, 2.73, 2.79]}, "next_atom_beyond_those_A": 3.45, "Voronoi_volume_A3": 14.2}, "nearest_atom_to_that_site_now_A": 2.28, "Mg_to_that_A": 2.6, "over_the_lowest_form_eV": {"r²SCAN": 0.04}}, {"form": "D", "Mg": {"height_A": -3.28, "neighbours_A": {"Ru": [2.64, 2.67, 2.68, 2.69, 2.69, 2.7, 2.71, 2.73, 2.75, 2.76, 2.77, 2.83]}, "next_atom_beyond_those_A": 3.72, "Voronoi_volume_A3": 14.2, "from_the_nearest_Ru_site_A": 0.01, "Bader_charge_e": 1.59}, "emptiest_Ru_site_before_it_was_emptied": {"height_A": -1.16, "neighbours_A": {"Ta": [2.52, 3.14, 3.21], "Ru": [2.62, 2.62, 2.63, 2.63, 2.67, 2.69, 2.74, 2.76, 2.79]}, "next_atom_beyond_those_A": 3.67, "Voronoi_volume_A3": 14.3}, "nearest_atom_to_that_site_now_A": 2.1, "Mg_to_that_A": 4.66, "over_the_lowest_form_eV": {"r²SCAN": 1.0}}, {"form": "E", "Mg": {"height_A": -3.11, "neighbours_A": {"Ru": [2.63, 2.67, 2.69, 2.69, 2.71, 2.74, 2.76, 2.8, 2.81, 2.82, 2.84]}, "next_atom_beyond_those_A": 3.58, "Voronoi_volume_A3": 15.8, "from_the_nearest_Ru_site_A": 0.18, "Bader_charge_e": 1.59}, "emptiest_Ru_site_before_it_was_emptied": {"height_A": -1.11, "neighbours_A": {"Ru": [2.63, 2.63, 2.65, 2.65, 2.65, 2.67, 2.69, 2.74, 2.85], "Ta": [2.74, 2.75, 3.14]}, "next_atom_beyond_those_A": 3.76, "Voronoi_volume_A3": 14.3}, "nearest_atom_to_that_site_now_A": 2.49, "Mg_to_that_A": 2.49, "over_the_lowest_form_eV": {"r²SCAN": 1.13}}, {"form": "F", "Mg": {"height_A": -3.19, "neighbours_A": {"Ru": [2.68, 2.69, 2.7, 2.71, 2.72, 2.73, 2.74, 2.76, 2.82, 2.85, 2.99]}, "next_atom_beyond_those_A": 3.51, "Voronoi_volume_A3": 16.1, "from_the_nearest_Ru_site_A": 0.24, "Bader_charge_e": 1.59}, "emptiest_Ru_site_before_it_was_emptied": {"height_A": -3.27, "neighbours_A": {"Ru": [2.62, 2.63, 2.64, 2.65, 2.65, 2.65, 2.66, 2.69, 2.7, 2.7, 2.74, 2.74]}, "next_atom_beyond_those_A": 3.74, "Voronoi_volume_A3": 13.5}, "nearest_atom_to_that_site_now_A": 2.4, "Mg_to_that_A": 2.48, "over_the_lowest_form_eV": {"r²SCAN": 1.32}}, {"form": "G", "Mg": {"height_A": -3.23, "neighbours_A": {"Ru": [2.67, 2.69, 2.69, 2.7, 2.7, 2.72, 2.74, 2.78, 2.82, 2.82, 2.86]}, "next_atom_beyond_those_A": 3.66, "Voronoi_volume_A3": 15.9, "from_the_nearest_Ru_site_A": 0.11, "Bader_charge_e": 1.59}, "emptiest_Ru_site_before_it_was_emptied": {"height_A": -3.27, "neighbours_A": {"Ru": [2.62, 2.63, 2.64, 2.65, 2.65, 2.65, 2.66, 2.69, 2.7, 2.7, 2.74, 2.74]}, "next_atom_beyond_those_A": 3.74, "Voronoi_volume_A3": 13.5}, "nearest_atom_to_that_site_now_A": 2.36, "Mg_to_that_A": 2.6, "over_the_lowest_form_eV": {"r²SCAN": 1.4}}], "lowest_form_over_the_lowest_state_of_Mg_here_eV": {"r²SCAN": 1.27, "PBEsol": 1.37, "RPBE": 1.19}, "main_hops": [{"hop": 1, "between_forms": ["F", "G"], "atoms_that_move_A": [["Mg", 2.37]], "Mg_at_the_top": {"height_A": -3.18, "neighbours_A": {"Ru": [2.45, 2.54, 2.55, 2.55]}, "next_atom_beyond_those_A": 2.82, "Voronoi_volume_A3": 17.4, "Bader_charge_e": 1.59}, "top_over_its_two_ends_eV": {"r²SCAN": [0.59, 0.5]}, "top_over_the_lowest_form_eV": {"r²SCAN": 1.91}}, {"hop": 2, "between_forms": ["one that isn't listed", "one that isn't listed"], "atoms_that_move_A": [["Ru", 3.08]], "Ru_at_the_top": {"height_A": -0.95, "neighbours_A": {"Ta": [2.42], "Ru": [2.45, 2.5], "Mg": [2.5]}, "next_atom_beyond_those_A": 2.87, "Voronoi_volume_A3": 17.0, "Bader_charge_e": -0.63}, "top_over_the_lowest_form_eV": {"r²SCAN": 2.31}}, {"hop": 3, "between_forms": ["one that isn't listed", "one that isn't listed"], "atoms_that_move_A": [["Ru", 2.67]], "Ru_at_the_top": {"height_A": -2.12, "neighbours_A": {"Ru": [2.47, 2.47, 2.5], "Mg": [2.5]}, "next_atom_beyond_those_A": 2.85, "Voronoi_volume_A3": 16.8, "Bader_charge_e": -0.26}, "top_over_the_lowest_form_eV": {"r²SCAN": 2.34}}, {"hop": 4, "between_forms": ["D", "E"], "atoms_that_move_A": [["Ru", 2.69]], "Ru_at_the_top": {"height_A": -1.01, "neighbours_A": {"Ru": [2.45, 2.47, 2.48], "Ta": [2.45]}, "next_atom_beyond_those_A": 2.85, "Voronoi_volume_A3": 17.0, "Bader_charge_e": -0.41}, "top_over_its_two_ends_eV": {"r²SCAN": [1.41, 1.27]}, "top_over_the_lowest_form_eV": {"r²SCAN": 2.4}}], "lowest_route_along_[2-1-10]": {"hops_in_a_repeat": 27, "repeat_A": {"[2-1-10]": 5.41, "[01-10]": 9.37}, "highest_hop": 4, "migration_barrier_eV": {"r²SCAN": 2.4, "PBEsol": 2.55, "RPBE": 2.25}}, "lowest_route_along_[01-10]": {"hops_in_a_repeat": 27, "repeat_A": {"[2-1-10]": 5.41, "[01-10]": 9.37}, "highest_hop": 4, "migration_barrier_eV": {"r²SCAN": 2.4, "PBEsol": 2.55, "RPBE": 2.25}}}, {"defect": "Mg as an interstitial, or on a site beside an interstitial Ru atom", "not_calculated": "The learned potential put this defect's forms, and any routes that it found, over 1 eV above another's."}], "result": {"in the perfect crystal": {"carried_in_r²SCAN_by": "Mg in place of Ru, with one Ru vacancy", "activation_energy_eV": {"r²SCAN": 4.9, "PBEsol": 5.16, "RPBE": 4.54}}, "along [2-1-10]": {"carried_in_r²SCAN_by": "Mg in place of Ru, with one Ru vacancy", "activation_energy_eV": {"r²SCAN": 3.68, "PBEsol": 3.92, "RPBE": 3.45}}, "along [01-10]": {"carried_in_r²SCAN_by": "Mg in place of Ru, with one Ru vacancy", "activation_energy_eV": {"r²SCAN": 3.68, "PBEsol": 3.92, "RPBE": 3.45}}, "easiest_top_over_the_lowest_state_in_the_perfect_crystal_eV": {"r²SCAN": 3.3, "PBEsol": 3.56, "RPBE": 3.1}, "easiest_direction_less_the_perfect_crystal_eV": {"r²SCAN": -1.22, "PBEsol": -1.24, "RPBE": -1.09}, "with_the_segregation_energy_counted": {"about": "That difference plus the segregation energy is the change in the activation energy of the flux of Mg, while it's dilute and in equilibrium with the perfect crystal. A strongly bound one soon fills its sites, and then gains less.", "easiest_direction_less_the_perfect_crystal_eV": {"r²SCAN": -1.59, "PBEsol": -1.6, "RPBE": -1.44}, "agreement": "The methods agree on the sign. In r²SCAN, PBEsol and RPBE that flux has a lower activation energy along the interface. They span 0.16 eV, or 10% of the largest."}, "log10_rates": {"about": "The common logarithm of (kT/h) exp(−E/kT), per second, with that activation energy as E. The prefactor is assumed, and entropies and correlation are left out, so it may be off by a few powers of ten.", "at_100_C": {"easiest direction": {"r²SCAN": -36.8, "PBEsol": -40.1, "RPBE": -33.7, "spread": 6.4}, "perfect crystal": {"r²SCAN": -53.3, "PBEsol": -56.8, "RPBE": -48.4, "spread": 8.4}}, "at_400_C": {"easiest direction": {"r²SCAN": -14.4, "PBEsol": -16.2, "RPBE": -12.7, "spread": 3.5}, "perfect crystal": {"r²SCAN": -23.5, "PBEsol": -25.5, "RPBE": -20.8, "spread": 4.7}}}}, "structures": {"of": "Mg in place of Ru, with one Ru vacancy, at the interface, relaxed in r²SCAN", "cell_A": [[10.8172, 0.0, 0.0], [-5.4086, 9.368, 0.0], [-5.4086, 3.1227, 23.8692]], "interface_at_z_A": 11.93, "symbols": "N N N N N N N N N N N N N Ta Ta Ta Ta Ta Ta Ta Ta Ta Ta Ta Ta Ta Ru Ru Ru Ru Ru Ru Ru Ru Ru Ru Ru Ru Ru Ru Ru Ru Ta Ta Ta Ta Ta Ta Ta Ta Ta Ta Ta Ta Ta N N N N N N N N N N N N N Ta Ta Ta Ta Ta Ta Ta Ta Ta Ta Ta Ta Ta N N N N N N N N N N N N N Ta Ta Ta Ta Ta Ta Ta Ta Ta Ta Ta Ta Ta Ru Ru Ru Ru Ru Ru Ru Ru Ru Ru Ru Ru Ru Ru Ru Ru Ru Ru Ru Ru Ru Ru Ru Ru Ru Ru Ru Ru Ru Ru Ru Ru Ru Ru Ru Ru Ru Ru Ru Ru Ru Ru Ru Ru Ru Ru Ru Ru Ru Ru Ru Ru Ru Ru Ru Ru Ru Ru Ru Ru Ru Ru Ru Ru Ru Ru Ru Ru Ru Ru Ru Ru Ru Ru Ru Ru Ru Ru Mg", "lowest_form_A": [[-4.16, 4.31, 20.25], [-6.24, 6.51, 20.22], [3.75, 3.62, 20.25], [2.49, 8.67, 20.22], [1.67, 5.8, 20.26], [0.85, 2.87, 20.22], [0.4, 10.81, 20.25], [-0.45, 7.92, 20.26], [-1.23, 5.02, 20.26], [-7.48, 11.51, 20.22], [-2.53, 10.08, 20.22], [-3.35, 7.19, 20.22], [-5.41, 9.37, 20.2], [-2.44, 3.79, 21.71], [-4.62, 5.99, 21.71], [5.4, 3.12, 21.71], [-6.66, 8.22, 21.67], [3.34, 5.36, 21.71], [-2.89, 11.74, 21.71], [-8.73, 10.37, 21.71], [1.23, 7.56, 21.71], [0.52, 4.52, 21.71], [-5.78, 11.02, 21.67], [-0.91, 9.58, 21.71], [-1.76, 6.65, 21.71], [-3.8, 8.86, 21.67], [-4.06, 8.63, 0.07], [-0.05, 1.54, 0.07], [-1.35, 3.87, 0.1], [-2.65, 6.15, 0.1], [-1.39, 8.6, 0.1], [2.66, 1.69, 0.11], [1.4, 4.0, 0.1], [-0.0, 6.24, 0.09], [1.24, 8.59, 0.1], [5.3, 1.58, 0.25], [4.12, 3.98, 0.25], [2.72, 6.27, 0.1], [4.09, 8.56, 0.07], [8.02, 1.46, 0.11], [6.79, 3.8, 0.25], [5.54, 6.21, 0.11], [-2.49, 3.76, 13.12], [-4.68, 6.0, 13.07], [5.37, 3.11, 13.09], [-6.7, 8.21, 13.1], [3.27, 5.38, 13.04], [2.47, 2.4, 13.05], [2.07, 10.34, 13.07], [1.15, 7.55, 13.06], [0.4, 4.58, 12.9], [-5.78, 11.0, 13.11], [-0.94, 9.59, 13.08], [-1.82, 6.68, 13.09], [-3.82, 8.86, 13.09], [-4.2, 4.32, 14.54], [4.53, 6.51, 14.56], [3.71, 3.62, 14.51], [2.46, 8.67, 14.56], [1.6, 5.79, 14.47], [0.81, 2.9, 14.5], [0.37, 10.81, 14.53], [-0.5, 7.92, 14.53], [-1.28, 5.04, 14.51], [-2.09, 2.13, 14.58], [-2.56, 10.09, 14.55], [-3.4, 7.2, 14.57], [-5.44, 9.36, 14.59], [-2.52, 3.83, 15.96], [-4.61, 6.0, 15.96], [5.38, 3.13, 15.95], [-6.69, 8.17, 15.96], [3.29, 5.29, 15.94], [2.47, 2.42, 15.94], [2.04, 10.32, 15.96], [1.2, 7.45, 15.94], [0.39, 4.57, 15.9], [-5.85, 11.05, 15.96], [-0.88, 9.61, 15.95], [-1.7, 6.72, 15.95], [-3.78, 8.89, 15.96], [-4.18, 4.32, 17.39], [-6.27, 6.48, 17.39], [3.72, 3.61, 17.38], [2.46, 8.65, 17.39], [1.63, 5.77, 17.37], [0.82, 2.9, 17.37], [0.38, 10.81, 17.39], [-0.45, 7.92, 17.39], [-1.26, 5.04, 17.38], [-7.51, 11.53, 17.39], [-2.52, 10.1, 17.39], [-3.35, 7.2, 17.39], [-5.43, 9.37, 17.39], [-2.5, 3.84, 18.83], [-4.59, 6.0, 18.83], [5.39, 3.12, 18.83], [-6.68, 8.17, 18.82], [3.31, 5.29, 18.82], [-2.92, 11.78, 18.82], [-8.76, 10.33, 18.83], [1.22, 7.45, 18.83], [0.41, 4.57, 18.82], [-5.83, 11.05, 18.81], [-0.86, 9.6, 18.83], [-1.68, 6.72, 18.83], [-3.76, 8.88, 18.82], [-5.39, 9.36, 2.24], [-1.36, 2.31, 2.25], [-2.68, 4.66, 2.28], [-4.02, 7.04, 2.26], [-2.71, 9.4, 2.26], [1.33, 2.35, 2.28], [0.01, 4.67, 2.23], [-1.34, 7.03, 2.24], [-0.01, 9.36, 2.28], [4.04, 2.37, 2.33], [2.73, 4.7, 2.27], [1.37, 7.03, 2.22], [2.73, 9.34, 2.27], [6.77, 2.3, 2.33], [5.47, 4.7, 2.32], [4.12, 7.02, 2.26], [4.09, 8.58, 4.39], [8.14, 1.54, 4.39], [6.8, 3.89, 4.41], [5.46, 6.26, 4.39], [-4.02, 8.59, 4.38], [0.02, 1.55, 4.38], [-1.32, 3.89, 4.39], [-2.66, 6.24, 4.38], [-1.33, 8.59, 4.38], [2.71, 1.56, 4.39], [1.38, 3.91, 4.36], [0.03, 6.24, 4.34], [1.38, 8.58, 4.37], [5.43, 1.55, 4.42], [4.09, 3.91, 4.41], [2.74, 6.25, 4.38], [2.75, 9.35, 6.55], [6.82, 2.34, 6.56], [5.46, 4.68, 6.55], [4.12, 7.01, 6.54], [-5.36, 9.36, 6.54], [-1.32, 2.34, 6.52], [-2.64, 4.68, 6.52], [-3.99, 7.04, 6.55], [-2.66, 9.37, 6.54], [1.38, 2.34, 6.55], [0.03, 4.68, 6.48], [-1.31, 7.03, 6.52], [0.05, 9.36, 6.54], [4.1, 2.33, 6.55], [2.76, 4.67, 6.51], [1.41, 7.02, 6.51], [4.12, 8.56, 8.66], [8.14, 1.49, 8.69], [6.82, 3.91, 8.68], [5.51, 6.25, 8.66], [-4.01, 8.6, 8.67], [0.02, 1.53, 8.67], [-2.62, 6.3, 8.68], [-1.29, 8.62, 8.65], [2.73, 1.57, 8.66], [1.4, 3.92, 8.58], [0.09, 6.24, 8.58], [1.42, 8.54, 8.64], [5.47, 1.56, 8.67], [4.12, 3.88, 8.66], [2.8, 6.2, 8.64], [2.73, 9.18, 10.84], [6.78, 2.4, 10.8], [5.44, 4.63, 10.79], [4.18, 6.95, 10.81], [-5.39, 9.34, 10.85], [-1.43, 2.28, 10.98], [-2.8, 4.82, 10.96], [-3.91, 7.12, 10.84], [-2.64, 9.45, 10.83], [1.25, 2.43, 10.78], [-1.13, 7.06, 10.72], [0.12, 9.39, 10.79], [4.16, 2.32, 10.84], [2.69, 4.55, 10.74], [1.43, 6.78, 10.72], [-1.25, 3.94, 8.93]], "top_of_the_easiest_route_A": [[-4.16, 4.31, 20.25], [-6.24, 6.51, 20.22], [3.75, 3.62, 20.25], [2.49, 8.67, 20.22], [1.67, 5.8, 20.26], [0.85, 2.87, 20.22], [0.4, 10.81, 20.25], [-0.45, 7.92, 20.26], [-1.23, 5.02, 20.26], [-7.48, 11.51, 20.22], [-2.53, 10.08, 20.22], [-3.35, 7.19, 20.22], [-5.41, 9.37, 20.2], [-2.44, 3.79, 21.71], [-4.62, 5.99, 21.71], [5.4, 3.12, 21.71], [-6.66, 8.22, 21.67], [3.34, 5.36, 21.71], [-2.89, 11.74, 21.71], [-8.73, 10.37, 21.71], [1.23, 7.56, 21.71], [0.52, 4.52, 21.71], [-5.78, 11.02, 21.67], [-0.91, 9.58, 21.71], [-1.76, 6.65, 21.71], [-3.8, 8.86, 21.67], [-4.06, 8.63, 0.07], [-0.05, 1.54, 0.07], [-1.35, 3.87, 0.1], [-2.65, 6.15, 0.1], [-1.39, 8.6, 0.1], [2.66, 1.69, 0.11], [1.4, 4.0, 0.1], [-0.0, 6.24, 0.09], [1.24, 8.59, 0.1], [5.3, 1.58, 0.25], [4.12, 3.98, 0.25], [2.72, 6.27, 0.1], [4.09, 8.56, 0.07], [8.02, 1.46, 0.11], [6.79, 3.8, 0.25], [5.54, 6.21, 0.11], [-2.43, 3.81, 13.08], [-4.67, 6.02, 13.02], [5.41, 3.21, 13.03], [-6.68, 8.26, 13.1], [3.23, 5.39, 13.13], [2.52, 2.42, 13.07], [2.09, 10.37, 13.06], [1.17, 7.56, 13.03], [0.49, 4.57, 13.1], [-5.77, 11.04, 13.08], [-0.91, 9.6, 13.07], [-1.78, 6.69, 13.08], [-3.79, 8.88, 13.1], [-4.17, 4.33, 14.52], [4.54, 6.52, 14.56], [3.73, 3.64, 14.54], [2.46, 8.68, 14.56], [1.62, 5.82, 14.57], [0.85, 2.89, 14.56], [0.38, 10.84, 14.5], [-0.47, 7.93, 14.53], [-1.24, 5.04, 14.54], [-2.08, 2.16, 14.55], [-2.53, 10.1, 14.55], [-3.39, 7.2, 14.55], [-5.42, 9.38, 14.57], [-2.51, 3.85, 15.95], [-4.6, 6.01, 15.94], [5.39, 3.14, 15.94], [-6.68, 8.18, 15.96], [3.31, 5.31, 15.97], [2.48, 2.42, 15.95], [2.05, 10.34, 15.94], [1.22, 7.47, 15.95], [0.4, 4.58, 15.96], [-5.84, 11.06, 15.96], [-0.86, 9.62, 15.94], [-1.69, 6.73, 15.95], [-3.77, 8.89, 15.96], [-4.17, 4.33, 17.38], [-6.25, 6.5, 17.39], [3.74, 3.62, 17.39], [2.47, 8.66, 17.39], [1.65, 5.78, 17.4], [0.83, 2.9, 17.39], [0.4, 10.82, 17.38], [-0.44, 7.94, 17.39], [-1.26, 5.05, 17.4], [-7.5, 11.54, 17.39], [-2.51, 10.1, 17.39], [-3.34, 7.2, 17.39], [-5.42, 9.38, 17.39], [-2.5, 3.84, 18.83], [-4.58, 6.0, 18.82], [5.4, 3.13, 18.83], [-6.67, 8.17, 18.81], [3.32, 5.3, 18.83], [-2.92, 11.78, 18.82], [-8.75, 10.33, 18.82], [1.23, 7.46, 18.83], [0.41, 4.57, 18.84], [-5.83, 11.05, 18.81], [-0.85, 9.61, 18.82], [-1.68, 6.72, 18.83], [-3.76, 8.89, 18.81], [-5.4, 9.36, 2.24], [-1.37, 2.3, 2.26], [-2.69, 4.66, 2.27], [-4.03, 7.04, 2.27], [-2.72, 9.4, 2.26], [1.33, 2.34, 2.26], [0.0, 4.67, 2.22], [-1.35, 7.02, 2.22], [-0.02, 9.35, 2.27], [4.03, 2.36, 2.33], [2.72, 4.69, 2.28], [1.36, 7.01, 2.23], [2.72, 9.32, 2.26], [6.76, 2.29, 2.32], [5.45, 4.69, 2.33], [4.11, 7.01, 2.24], [4.08, 8.56, 4.38], [8.14, 1.51, 4.37], [6.78, 3.88, 4.42], [5.44, 6.25, 4.39], [-4.04, 8.58, 4.39], [0.0, 1.55, 4.38], [-1.34, 3.88, 4.37], [-2.68, 6.24, 4.37], [-1.34, 8.57, 4.37], [2.69, 1.55, 4.39], [1.35, 3.89, 4.37], [0.02, 6.22, 4.37], [1.36, 8.55, 4.37], [5.41, 1.53, 4.4], [4.06, 3.9, 4.4], [2.73, 6.24, 4.39], [2.73, 9.32, 6.54], [6.79, 2.3, 6.49], [5.43, 4.66, 6.5], [4.11, 7.0, 6.53], [-5.38, 9.35, 6.54], [-1.36, 2.3, 6.54], [-2.69, 4.68, 6.5], [-4.01, 7.0, 6.57], [-2.68, 9.35, 6.54], [1.36, 2.34, 6.56], [0.01, 4.65, 6.52], [-1.32, 7.01, 6.53], [0.03, 9.33, 6.52], [4.08, 2.29, 6.51], [2.71, 4.66, 6.52], [1.39, 6.96, 6.54], [4.11, 8.55, 8.67], [8.13, 1.45, 8.65], [5.48, 6.24, 8.68], [-4.01, 8.59, 8.65], [0.01, 1.54, 8.65], [-1.39, 3.83, 8.61], [-2.61, 6.29, 8.68], [-1.31, 8.59, 8.65], [2.7, 1.56, 8.67], [1.36, 3.92, 8.68], [0.05, 6.18, 8.65], [1.41, 8.48, 8.61], [5.46, 1.49, 8.63], [4.02, 3.82, 8.57], [2.84, 6.17, 8.67], [2.73, 9.15, 10.82], [6.79, 2.31, 10.97], [3.97, 4.61, 10.92], [4.27, 7.04, 10.84], [-5.35, 9.43, 10.85], [-1.44, 2.25, 10.76], [-2.94, 4.77, 10.86], [-3.84, 7.14, 10.84], [-2.66, 9.46, 10.83], [1.3, 2.45, 10.84], [-0.37, 4.65, 10.75], [-1.02, 7.16, 10.78], [0.16, 9.35, 10.75], [4.19, 2.15, 10.75], [1.62, 6.23, 10.94], [6.71, 3.86, 8.74]]}, "run_times": ["search for forms and paths on the learned potential PET-MAD, 16 runs (95 to 187 atoms): 2 to 3,198 s each on 8 vCPUs (AMD EPYC, Intel Xeon).", "search for forms and paths on the learned potential PET-MAD, 2 runs (186 to 188 atoms): 2,807 to 11,684 s each on 16 vCPUs (AMD EPYC, Intel Xeon).", "force constants on the learned potential PET-MAD, from which DFT's optimiser starts, 17 runs (186 to 187 atoms): 60 to 493 s each on 8 vCPUs (AMD EPYC, Intel Xeon).", "r²SCAN relaxations of forms, paths and saddles in the DFT code, 17 runs (186 to 187 atoms): 22 to 189 s each on one H100.", "r²SCAN single point, with a search for lower electronic states, in the DFT code, 14 runs (186 to 187 atoms): 93 to 119 s each on one H100.", "PBEsol stresses of the perfect crystal, for its lattice, in the DFT code (2 atoms): 13 s on 16 vCPUs (AMD EPYC).", "PBEsol single point, with a search for lower electronic states, in the DFT code, 5 runs (186 to 187 atoms): 46 to 50 s each on one H100.", "RPBE stresses of the perfect crystal, for its lattice, in the DFT code (2 atoms): 13 s on 16 vCPUs (AMD EPYC).", "RPBE single point, with a search for lower electronic states, in the DFT code, 5 runs (186 to 187 atoms): 49 to 58 s each on one H100.", "r²SCAN single point, with a search for lower electronic states, in the DFT code (187 atoms): 1,473 s on 16 vCPUs (AMD EPYC).", "PBEsol single point, with a search for lower electronic states, in the DFT code (187 atoms): 732 s on 16 vCPUs (AMD EPYC).", "RPBE single point, with a search for lower electronic states, in the DFT code (187 atoms): 867 s on 16 vCPUs (AMD EPYC).", "r²SCAN relaxations of forms, paths and saddles in the DFT code, 8 runs (95 to 96 atoms): 231 to 819 s each on 8 vCPUs (AMD EPYC, AMD EPYC 9755, Intel Xeon, Intel Xeon 6975P-C).", "r²SCAN single point, with a search for lower electronic states, in the DFT code, 8 runs (95 to 96 atoms): 584 to 1,792 s each on 8 vCPUs (AMD EPYC, AMD EPYC 9755).", "PBEsol single point, with a search for lower electronic states, in the DFT code, 5 runs (95 to 96 atoms): 355 to 722 s each on 8 vCPUs (AMD EPYC, AMD EPYC 9755).", "RPBE single point, with a search for lower electronic states, in the DFT code, 5 runs (95 to 96 atoms): 338 to 680 s each on 8 vCPUs (AMD EPYC, AMD EPYC 9755, Intel Xeon)."]}